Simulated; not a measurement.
{"formula": "Cu2RuO5", "space_group": "P4mm", "property": "electronic permittivity and Born charges", "method": {"name": "HSE06 perturbation theory, with the ions held, on the structure from r²SCAN+rVV10, in its magnetic order and averaged over that order's domains", "program": "dft", "known_error": "In our tests of HSE06 on 15 magnetic insulators, beside four in which it gave no value or didn't finish, the electronic permittivity was typically 6% from the measured one, and no crystal's mean error was much over 10%, except in two compounds of Eu, whose values were 20 and 51% too high, but no tested crystal was made of layers or chains."}, "notes": ["The indices and the reflectance, at normal incidence, hold well below the gap and above the vibrations, and the polarisability is by Clausius and Mossotti's relation. A single permittivity is a mean over directions, and the single index and the reflectance follow from the mean electronic permittivity. The principal indices are listed lowest first, and the birefringence is their spread.", "Tensors have x along a and y in the plane of a and b, and a Born tensor is that of the atom at its site's listed position, with a row for each direction of the field. An element's sites are numbered in the structure's order.", "The structure's stability wasn't tested in HSE06.", "The remaining notes are on the crystal's structure and ground state.", "r²SCAN binds monovalent Cu in oxides too weakly against divalent Cu and the metal, by about 0.1 eV for each Cu atom in our test against measurement. So it makes Cu₂O unstable against CuO and Cu, though the real one is stable.", "Without a U, the gap in r²SCAN+rVV10 of a compound with moments on an open d shell can be several times too narrow.", "r²SCAN+rVV10 can choose the wrong magnetic order, or give one to a crystal that really has none."], "caution": "Some of these results are doubtful; see the notes after them.", "values": {"electronic_permittivity": 3.26, "refractive_index": 1.81, "principal_refractive_indices": [1.581, 1.908, 1.908], "birefringence": 0.327, "reflectance_below_the_gap": 0.082, "electronic_polarisability_Å3_per_formula_unit": 14.4, "electronic_permittivity_tensor": [[3.64, 0, 0], [0, 3.64, 0], [0, 0, 2.5]], "born_charges_e": [{"site": "Cu", "mean": 1.93, "tensor": [[3.82, 0, 0], [0, 1.19, 0], [0, 0, 0.79]]}, {"site": "Ru", "mean": 2.82, "tensor": [[2.58, 0, 0], [0, 2.58, 0], [0, 0, 3.3]]}, {"site": "O1", "mean": -0.82, "tensor": [[-0.1, 0, 0], [0, -0.1, 0], [0, 0, -2.26]]}, {"site": "O2", "mean": -1.47, "tensor": [[-1.87, 0.04, 0.43], [0.04, -1.87, 0.43], [0.21, 0.21, -0.65]]}]}, "structure": {"cell": {"a": 5.375, "c": 4.867}, "sites": [["Cu", "2c", 0.5, 0, 0], ["Ru", "1a", 0, 0, 0.1896], ["O", "1a", 0, 0, 0.5296], ["O", "4d", 0.2285, 0.2285, 0.0364]], "relaxed_in": "r²SCAN+rVV10", "starting_structure": "a calculated one from the Alexandria database"}, "ground_state": {"method": "r²SCAN+rVV10", "program": "dft", "energy_above_hull_meV_per_atom": 179, "magnetic_order": "antiferromagnetic"}, "notes_on_the_results": {"notes": ["Where the gap without exact exchange is narrow or closed, as it is here, HSE06's electronic permittivity can be far off.", "The remaining notes are on the crystal's structure and ground state.", "The crystal's relaxation began in space group Cm with 8 atoms in the primitive cell, and ended within 0.03 Å of the higher symmetry of space group P4mm."]}, "run_times": {"this_property": ["HSE06 single point (8 atoms, 48 k-points, spin-polarised): 44 s on 16 vCPUs (AMD EPYC).", "HSE06 DFPT permittivity and Born charges with their ground state (8 atoms, 48 k-points, spin-polarised): 16 min on 16 vCPUs (AMD EPYC).", "Together these used 4.5 vCPU-hours."]}}